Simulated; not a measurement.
{"film": "Mo5Si3", "face": "Mo₅Si₃(110)", "precursor": "MoCl4", "co_reactants": ["SiCl4", "H2"], "about": "A calculated cycle of thermal atomic layer deposition (ALD), in growth on one face of the film itself, so it says nothing of nucleation on another material. Its values are calculated, and use a measurement only where they say so. The precursor and the process may never have been tried, and volatility wasn't calculated. * marks an adsorbed species, (g) a gas and (s) a solid. Formulas show which atoms are joined, and no multiple bonds.", "caveat": "In rev-vdW-DF2's tests of this slab with Cl, CO and an adatom, a finer k-mesh than the energies' moved an energy of adsorption by up to 0.01 eV (0.7%), a wider cell (where the site was the same) by 0.010 eV (0.5%), and more held layers by 0.11 eV (5.8%), where the percentages are of those energies' mean size.", "series": ["Thermal ALD on Mo₅Si₃(110) with SiCl4 and then H2, in which the metal's precursor changes", "Thermal ALD on Mo₅Si₃(110) from MoCl4, in which the co-reactant changes", "Thermal ALD from MoCl4 and SiCl4 and then H2, in which the film or its face changes"], "conditions": "MoCl4 at 10 Pa for 2 s, then SiCl4 at 100 Pa for 10 s, then H2 at 100 Pa for 10 s, each followed by 5 s in vacuum. Single MoCl4 units are in equilibrium with larger molecules, which are taken to land as such units with no barrier.", "method": {"slab": "The slab was cut from the crystal at rev-vdW-DF2's lattice (a = 9.661, c = 4.905 Å), and is 6.8 Å thick, with its lowest 39% of atoms held and Si outermost. In rev-vdW-DF2 it had the lowest surface energy of 18 endings of 3 low-index faces that aren't polar, each in its smallest cell, at chemical potentials midway between those of the film's equilibria with its two neighbouring solids.", "dft": "Plane-wave PAW DFT in our DFT code. Each adsorbed fragment and each step was calculated alone on a slab about 11 to 14 Å wide. Learned potentials proposed poses and paths, and rev-vdW-DF2 gave the structures and the adsorbates' harmonic vibrations. r²SCAN+rVV10, optB88-vdW and RPBE are single points on those. optB88-vdW is close kin to rev-vdW-DF2, so their agreement shows little. RPBE has no dispersion, and can leave a molecule unbound on those structures, which acts as a false barrier to its landing, so its kinetics means little for bulky precursors.", "network": "The steps were listed by rule: the loss of each ligand, the scissions of small fragments, chosen transfers of H and of ligands, and the ways to volatile products. A step outside that list may be faster. A metal complex or silane that any of our cycles doses is taken only in the pose in which it lands, even where a step makes it on the face. Some have a form that is lower by 0.2 to about 2 eV, so such a step can be far too slow.", "rates": "Harmonic transition-state theory, on the adsorbates' own modes less a saddle's lowest, with those under 50 cm⁻¹ raised to that, and ideal gases with their full entropy. There's no tunnelling, and equivalent paths count once. Diffusion and a molecule's landing in its adsorbed state are assumed to have no barrier. An atom joins or leaves a solid, with no barrier, as a bare adatom. On a flat face a lone one usually lies well above the solid, so the last ligand may leave more easily at a real step or island. A metal atom can also do so with one of the face's O, as at a kink, and in a further run with one halogen. Either can give etching, which may or may not be real. Where DFT's layers of a compound film's own elements, or of Al or Zn, gather into islands, atoms also pass straight between those and the solids, which can speed etching as well as growth, though a step's values are a lone adatom's. Other atoms first have to leave theirs.", "simulation": "Our own mean-field rate equations, with 15 sites a nm² and nothing fitted to measurements, ran from the clean face for up to 100 cycles. Residues can go on building up for thousands, so even a growth that isn't marked as still changing may later fall, or stop. By-products never return, one with a metal, Si or B but no C or H leaves no faster than its vapour pressure in that functional allows (where it isn't also a reactant, and the calculated solids and 100 Pa of O2 can make it up; RPBE's is often many powers of ten above the others', and can give false etching), and the face keeps its structure. In a cycle, residues stay on top and block the face, and a solid that their chemical potentials favour is only noted. The precursor was also run by itself, on the steps that all its cycles on this face share, and once more with its metal's carbides, nitrides, oxides and phosphides free to grow and one atomic layer of the film within reach. Any carbon of its own can also become graphite, with no barrier, in a third such run, and in no other. In those three its own O, and its N except on a nitride, are crowded as its other fragments are. No other solid has a surface of its own, so the model can miss the growth of an oxide that ends a real window. The cycles ended sooner only where they repeated exactly, or were very slow to integrate. Any others are marked as still changing if their deposit varied by over 5% plus 0.005 atoms a nm² in the last 30, unless they swing. A swing's mean can depend on the time steps. The metal and each calculated compound of the film's two elements can grow, with no barrier to nucleation or to mixing, though a bare metal atom reaches a compound only through its pure solid, and one atomic layer of the earlier film can react in each cycle, or in the whole of a reactant's run by itself. Many windows rest on that depth. Si or B that nothing takes up stays adsorbed, so its dose limits itself by assumption. Bare foreign adatoms that are under 1e-20 a site name no solid, unless the face also holds islands of them, or bare carbon chains.", "crowding": "A fragment's binding weakens as in DFT's layers of it, or of one with the same two or more atoms other than H, and steeply beyond the densest, which a small cell can make too sharp for a large ligand. Any other, and NH3, is raised by the layer's spreading pressure times its van der Waals footprint, and if it's volatile by at most its binding. Any attraction in DFT's layers is left out, unless single atoms gather into islands. A gas with a calculated vapour pressure counts as volatile above 1e-4 Pa, a sharp switch that can itself start or stop the growth. Only this cycle's own layers lend their curves, so another cycle on this face may crowd the same fragment differently. A molecule that may lie on top of the layer takes almost no room, so one that evaporates slowly can pile up past a layer. A metal complex's saddle is raised as its reactants are, and any other by the mean of its two sides. There are no hydrogen bonds between unlike species, so NH3 and H2O are hindered too much. In 5678 of our rev-vdW-DF2 calculations of a fragment or a saddle in a layer of another, made after this rule was chosen, the mean rise was 0.52 eV, and 0.80 eV by this rule, whose mean error was 0.50 eV (77% of the rises' mean size). 40% of those layers were of O, CO, Cl or F, and 75% on pure metals. A full layer can jam, since a step's products need their whole size in it, which can give a false lack of growth. Growth can be very sensitive to those sizes: making one residue 7% smaller cut one cycle's a hundredfold, and giving fragments that differ only in H their own sizes, in place of one, moved some onsets by over 200 K, in several functionals alike. The model also assumes that H crowds only H, that bare metal atoms crowd only each other, that a co-reactant's own O, N, halogen, Si, B, Al or Zn species crowd only each other (but for O beside a halide or oxide precursor), and that all the rest crowd each other. In DFT's layers those groups do crowd each other. The assumption stands in for a real layer's defects and for reactions on top of it, so the groups' amounts can add up to more than a real face holds. One further run has a single group."}, "checks_against_measurements": ["This model missed our pass mark against published processes (70% of each outcome right, and temperatures within 50 K, better than guessing their median and 75% in order). So did an earlier version, whose cases guided its changes. It ran at its own doses, on flat faces, and is fitted to no case, but wasn't built blind to any. Growth counted, self-limited or not, at any temperature that the paper tried, unless one foreign solid stayed favoured. The figures are rev-vdW-DF2's. Its new cases are too few for a pass. Of 6 processes that grew the metal, it grew it in 3, but all of those are just old cases with one more dose. In 6 that grew an oxide or a nitride, it grew no metal, but nothing else either. For 7 precursors, its temperatures of decomposition were a mean 219 K from the published ones (42% of the absolute temperature; +162 K with its sign), or 120 K (23%; +40 K) if their carbon can become graphite, against 85 K for guessing their median. Many of the published ones are only upper bounds, and one is disputed. On the old cases, which are no test of the changes, it grew the metal in 19 of the 24 that did (RPBE in 4, and rev-vdW-DF2 in 2 if every adsorbate crowds every other), and wrongly in 3 of the 11 that didn't. It was off by 78 K (16%; +58 K) in 18 lowest reported temperatures of growth, against 47 K for guessing, and by 267 K (50%; +255 K) in 8 of decomposition, or 126 K (24%; +37 K) with graphite, against 86 K. Temperatures outside 50 to 650 °C count as those ends, and without graphite 9 of the 15 precursors didn't decompose below 650 °C. Most of the processes that grew the metal burn the ligands of Ru, Rh or Ir, and none confirms the model's growth from a chloride, or of a silicide or an aluminide.", "The model also missed our pass mark on published processes for Co, Cu, Ni, Pt, W and four nitrides, with no silicide or aluminide among them. They were listed beforehand, but the model was then changed after runs on closely related cycles, and a few weren't calculated. In rev-vdW-DF2 it grew the metal in 13 of 15 that did (7 if every adsorbate crowds every other, and 4 in RPBE), though two of those were only a Cu precursor's own decomposition. The count stayed at 13 until more of nitrogen's steps were added, which made it 14, but that came after these results had been seen, so the gain is no test. It grew the metal in just 2 of 12 more that had been set aside as poorer tests. It grew a conducting nitride in 2 of 10 that did, and only from 450 °C. Of 28 that gave an oxide, another nitride or nothing, it wrongly grew the conductor in 11 (4 with that crowding), and nothing in 14. With O₂ or O₃ as the only co-reactant, all 12 processes of Co, Cu, Ni and W really gave oxides, but it gave the metal in 7. It was off by a mean 122 K (23% of the absolute temperature; +89 K with its sign) in 11 lowest reported temperatures of growth, most of all on the nitrides, against 79 K for guessing their median. In 11 temperatures of decomposition, many only bounds and none on Cu or Ni, it was off by 264 K (51%; +264 K), or 135 K (26%; +84 K) with graphite, against 66 K. Those figures count as 650 °C the 2 that didn't grow below that, and the 7 that didn't decompose (1 with graphite).", "Against the tabulated enthalpies of 26 whole reactions of 12 precursors (halides, carbonyls and RuO₄), for each molecule of precursor, the mean absolute error was 1.57 eV (47% of the mean size) in rev-vdW-DF2, 1.59 (47%) in r²SCAN+rVV10, 1.94 (57%) in optB88-vdW and 1.76 (52%) in RPBE. Every one was too far uphill in every method, so the methods' spread doesn't show this error. VASP repeated three of them in all but RPBE, and was a further 0.05 to 0.36 eV uphill (2% to 13% of the error). In rev-vdW-DF2, 93 differences between them of over 0.3 eV (5.1 on average) were 15% off, and 95% had the right sign. So rev-vdW-DF2 missed our pass mark (0.5 eV and 15%). For 3 that burn two precursors' ligands, the mean absolute error was 5.53 eV (8.9% of the mean size) in rev-vdW-DF2, 4.46 (7.1%) in r²SCAN+rVV10, 5.67 (9.1%) in optB88-vdW and 4.88 (7.8%) in RPBE. So rev-vdW-DF2 missed our pass mark (the same).", "Against 15 barriers of small molecules on Ru, Rh, Ir and NiAl, derived from measurements (three are those of functionals that match molecular beams, one of them RPBE), the mean absolute error was 0.41 eV (46% of the mean size) in rev-vdW-DF2, 0.50 (55%) in r²SCAN+rVV10, 0.35 (39%) in optB88-vdW and 0.16 (18%) in RPBE. On average rev-vdW-DF2 put the 7 from the gas 0.56 eV (77%) too low, the 5 splittings on the surface 0.29 eV (31%) too low and the 3 recombinations 0.28 eV (22%) too high. In rev-vdW-DF2, 29 differences between them of over 0.2 eV (0.87 on average) were 58% off, and 86% had the right sign. So rev-vdW-DF2 missed our pass mark (0.2 eV and 25%, with differences under 50% off and 85% right in sign). RPBE met it. Trends between faces are barely tested. No measured case had a halogen, a precursor or a large ligand, or was on Mo or a silicide.", "Against 9 binding energies of H, O and small molecules on Ru, Rh and Ir, derived from measurements, the mean absolute error was 0.33 eV (29% of the mean size) in rev-vdW-DF2, 0.49 (43%) in r²SCAN+rVV10, 0.33 (29%) in optB88-vdW and 0.29 (25%) in RPBE. In rev-vdW-DF2, all of them were too strong. RPBE's error is mostly that of NH₃ and two alkanes, which it binds too weakly or not at all. In rev-vdW-DF2, 7 differences between them of over 0.2 eV (0.61 on average) were 25% off, and 100% had the right sign. So rev-vdW-DF2 missed our pass mark (0.2 eV and 25%, with differences under 50% off and 85% right in sign). Trends between faces are barely tested. No measured case had a halogen, a precursor or a large ligand, or was on Mo or a compound."], "this_network": {"fragments": 25, "steps": {"with a saddle": 29, "with an estimated top": 4, "dropped, since a fragment of theirs falls apart by itself": 1}, "layers": 7}, "how_steps_are_given": "Each functional's list is the reaction energy and the barrier (electronic, in eV), and log10 of the rate constant per second at 200, 300 and 400 °C. All are for the bare face, and count from reactants that lie apart, so crowding changes them. A rate is the constant times each reactant's coverage, and a landing's is for one site at its dose's pressure. The bonds and the prefactor are rev-vdW-DF2's, and the prefactor goes with the electronic barrier at 300 °C. The lists of fastest steps rank only scissions, chosen transfers and desorption, and not additions or most other reverse steps, which may be faster.", "cycle": {"simulation": "rev-vdW-DF2's at 400 °C", "outcome": "self-limited growth, off the film's composition", "its last cycle's balance for each Mo atom, to two figures, without traces but with side reactions, which an endless supply of gas can make huge": "MoCl4(g) + 2 H2(g) → Mo(s) + 4 HCl(g)", "route": "One closed route along that cycle's net flows, for one unit of Mo. Others run beside it, so its net reaction needn't be the balance. On balance this route takes up no SiCl4.", "net": {"reaction": "MoCl4(g) + 2 H2(g) → Mo(s) + 4 HCl(g)", "electronic energy, and free energy at 200, 300 and 400 °C with each gas at 1 bar, in eV": {"rev-vdW-DF2": [0.47, -0.11, -0.23, -0.35], "r²SCAN+rVV10": [0.83, 0.26, 0.14, 0.01], "optB88-vdW": [0.8, 0.23, 0.1, -0.02], "RPBE": [0.69, 0.12, 0.0, -0.13]}, "agreement": "The functionals disagree on the sign at 300 °C, where they differ by up to 0.37 eV, or 315% of its mean size.", "by_other_methods": {"about": "Enthalpy at 298 K, partly from measurement. The gases and the solid's free atoms are in each method, in Gaussians, with rev-vdW-DF2's vibrations. The atoms condense by their elements' measured enthalpies of sublimation (CRC Handbook, 2000), and a compound forms from its elements in rev-vdW-DF2. It has no spin–orbit coupling, whose lowering of a heavy atom would put deposition further downhill. No rate or simulation uses it. Against the tabulated enthalpies of 12 reductions of gaseous halides and oxides by H₂, the mean absolute error was 0.46 eV (20% of the mean size) in ωB97M-V, 0.55 (23%) in ωB97M(2) and 0.35 (15%) in CCSD(T). So ωB97M-V missed our pass mark (0.5 eV and 15%). On the 26 reactions by which the slabs' methods were checked, the mean absolute error was 0.72 eV (21% of the mean size) in ωB97M-V, 0.85 (25%) in ωB97M(2) and 0.32 (9.4%) in CCSD(T). On the 3 that burn ligands, the mean absolute error was 1.68 eV (2.7% of the mean size) in ωB97M-V, 1.68 (2.7%) in ωB97M(2) and 0.32 (2.1%) in CCSD(T) (on the 1 that gave a value). No scored case had Rh or Ir.", "enthalpy_at_25_°C_eV": {"CCSD(T)": -0.63, "ωB97M-V": -0.59, "ωB97M(2)": -0.36}}}, "doses": [{"dose": "MoCl4", "sum": "MoCl4(g) → MoCl3* + Cl*", "steps": [{"step": "MoCl4(g) → MoCl4*", "rev-vdW-DF2": [-3.63, 0.0, 3.7, 3.7, 3.6], "r²SCAN+rVV10": [-3.53, 0.0, 3.7, 3.7, 3.6], "optB88-vdW": [-3.48, 0.0, 3.7, 3.7, 3.6], "RPBE": [-1.77, 0.0, 3.7, 3.7, 3.6]}, {"step": "MoCl4* → MoCl3* + Cl*, with no saddle by assumption", "note": "Many starts of MoCl4* fell apart as they relaxed on the learned potential PET-MAD, so the simulation lets it split and rejoin with no saddle, beside any path that has one. DFT didn't test that.", "reaction_energy_eV": {"rev-vdW-DF2": -1.36, "r²SCAN+rVV10": -1.41, "optB88-vdW": -1.38, "RPBE": -1.33}}]}, {"dose": "H2", "sum": "MoCl3* + 2 H2(g) + Cl* → Mo(s) + 4 HCl(g)", "steps": [{"step": "MoCl3* → MoCl2* + Cl*", "rev-vdW-DF2": [-0.23, 0.62, 5.7, 6.8, 7.6], "r²SCAN+rVV10": [-0.28, 0.63, 5.5, 6.7, 7.5], "optB88-vdW": [-0.21, 0.65, 5.3, 6.5, 7.4], "RPBE": [-0.06, 0.66, 5.2, 6.4, 7.3], "bonds_at_the_saddle": "Mo–Cl 3.94 Å", "log10_prefactor": 12.3}, {"step": "MoCl2* → MoCl* + Cl*", "rev-vdW-DF2": [0.26, 1.24, 0.5, 2.8, 4.4], "r²SCAN+rVV10": [0.31, 1.38, -1.1, 1.5, 3.3], "optB88-vdW": [0.2, 1.19, 1.0, 3.2, 4.7], "RPBE": [-0.13, 0.89, 4.2, 5.9, 7.0], "bonds_at_the_saddle": "Mo–Cl 3.25 Å", "log10_prefactor": 13.7}, {"step": "H2(g) → H2*", "times": "2", "rev-vdW-DF2": [-0.06, 0.0, 5.8, 5.7, 5.7], "r²SCAN+rVV10": [-0.05, 0.0, 5.8, 5.7, 5.7], "optB88-vdW": [-0.07, 0.0, 5.8, 5.7, 5.7], "RPBE": [0.01, 0.01, 5.8, 5.7, 5.7]}, {"step": "MoCl* → Mo* + Cl*", "rev-vdW-DF2": [0.59, 1.43, -3.2, -0.5, 1.4], "r²SCAN+rVV10": [0.63, 1.49, -3.7, -1.0, 1.0], "optB88-vdW": [0.61, 1.47, -3.5, -0.8, 1.1], "RPBE": [0.8, 1.59, -4.8, -1.8, 0.2], "bonds_at_the_saddle": "Mo–Cl 3.58 Å", "log10_prefactor": 12.1}, {"step": "H2* → 2 H*", "times": "2", "note": "Its top is the highest of several saddles.", "rev-vdW-DF2": [-1.01, 0.17, 9.3, 9.6, 9.8], "r²SCAN+rVV10": [-1.17, 0.12, 9.8, 10.1, 10.2], "optB88-vdW": [-0.96, 0.18, 9.2, 9.5, 9.8], "RPBE": [-0.86, 0.25, 8.5, 8.9, 9.2], "bonds_at_the_saddle": "H–H 0.76 Å", "log10_prefactor": 11.1}, {"step": "Cl* + H* → HCl*", "times": "4", "rev-vdW-DF2": [1.91, 1.99, -6.9, -3.3, -0.7], "r²SCAN+rVV10": [2.05, 2.12, -8.4, -4.5, -1.8], "optB88-vdW": [1.91, 2.0, -7.1, -3.5, -0.9], "RPBE": [1.59, 1.82, -5.1, -1.8, 0.5], "bonds_at_the_saddle": "Cl–H 1.41 Å", "log10_prefactor": 14.2}, {"step": "HCl* → HCl(g)", "times": "4", "rev-vdW-DF2": [0.24, 0.24, 11.7, 12.0, 12.2], "r²SCAN+rVV10": [0.24, 0.24, 11.7, 12.0, 12.2], "optB88-vdW": [0.28, 0.28, 11.3, 11.7, 11.9], "RPBE": [-0.02, 0.0, 13.0, 13.1, 13.1], "log10_prefactor": 14.1}, {"step": "Mo* → Mo(s)", "reaction_energy_eV": {"rev-vdW-DF2": -1.62, "r²SCAN+rVV10": -1.6, "optB88-vdW": -1.6, "RPBE": -1.41}}]}]}, "competing_reactions": {"fastest_steps_of_each_reactant_and_ligand": {"MoCl4*": [{"step": "MoCl4* → MoCl3* + Cl*", "rev-vdW-DF2": [-1.36, 0.02, 12.4, 12.5, 12.5], "r²SCAN+rVV10": [-1.41, 0.02, 12.4, 12.5, 12.5], "optB88-vdW": [-1.38, 0.01, 12.6, 12.6, 12.6], "RPBE": [-1.33, 0.01, 12.6, 12.6, 12.7], "bonds_at_the_saddle": "Mo–Cl 2.82 Å", "log10_prefactor": 12.7}, {"step": "MoCl4* + Si* → MoCl3* + SiCl*", "rev-vdW-DF2": [-1.21, 0.79, 5.0, 6.5, 7.5], "r²SCAN+rVV10": [-1.28, 0.94, 3.4, 5.1, 6.4], "optB88-vdW": [-1.3, 0.62, 6.8, 7.9, 8.7], "RPBE": [-1.35, 0.74, 5.5, 6.9, 7.9], "bonds_at_the_saddle": "Mo–Cl 2.60 Å, Cl–Si 2.46 Å", "log10_prefactor": 13.4}, {"step": "MoCl4* + SiCl3* → MoCl3* + SiCl4*", "note": "Its top isn't a converged saddle, but is held where a learned potential's was.", "rev-vdW-DF2": [0.26, 1.91, -7.2, -3.7, -1.2], "r²SCAN+rVV10": [0.14, 2.07, -8.9, -5.1, -2.4], "optB88-vdW": [0.16, 1.93, -7.4, -3.8, -1.3], "RPBE": [-0.47, 2.18, -10.0, -6.0, -3.2], "log10_prefactor": 13.2}, {"step": "MoCl4* → MoCl4(g)", "rev-vdW-DF2": [3.63, 3.63, -19.1, -12.5, -7.9], "r²SCAN+rVV10": [3.53, 3.53, -18.0, -11.6, -7.2], "optB88-vdW": [3.48, 3.48, -17.5, -11.2, -6.8], "RPBE": [1.77, 1.77, 0.8, 3.9, 6.0], "log10_prefactor": 19.4}], "SiCl4*": [{"step": "SiCl4* → SiCl4(g)", "rev-vdW-DF2": [0.4, 0.4, 12.0, 12.6, 12.9], "r²SCAN+rVV10": [0.43, 0.43, 11.8, 12.3, 12.7], "optB88-vdW": [0.51, 0.51, 10.8, 11.6, 12.1], "RPBE": [-0.22, 0.0, 13.0, 13.1, 13.1], "log10_prefactor": 16.1}, {"step": "SiCl4* → SiCl3* + Cl*", "rev-vdW-DF2": [-1.62, 0.53, 6.7, 7.7, 8.4], "r²SCAN+rVV10": [-1.55, 0.66, 5.3, 6.6, 7.4], "optB88-vdW": [-1.54, 0.58, 6.2, 7.2, 8.0], "RPBE": [-0.87, 0.86, 3.2, 4.8, 5.9], "bonds_at_the_saddle": "Si–Cl 2.23 Å", "log10_prefactor": 12.3}], "H2*": [{"step": "H2* → H2(g)", "rev-vdW-DF2": [0.06, 0.06, 11.4, 11.4, 11.3], "r²SCAN+rVV10": [0.05, 0.05, 11.5, 11.4, 11.4], "optB88-vdW": [0.07, 0.07, 11.3, 11.2, 11.2], "RPBE": [-0.01, 0.0, 12.2, 12.0, 11.8], "log10_prefactor": 11.9}, {"step": "H2* → 2 H*", "values": "as above"}, {"step": "H2* + Cl* → HCl* + H*", "rev-vdW-DF2": [0.9, 1.37, -4.2, -1.9, -0.2], "r²SCAN+rVV10": [0.88, 1.34, -4.0, -1.7, 0.0], "optB88-vdW": [0.95, 1.45, -5.1, -2.6, -0.8], "RPBE": [0.73, 1.43, -4.9, -2.4, -0.6], "bonds_at_the_saddle": "H–H 1.12 Å, H–Cl 1.49 Å", "log10_prefactor": 10.2}]}, "the_precursor_alone": {"about": "One dose and purge of the precursor on the clean face at 400 °C, in rev-vdW-DF2's simulation.", "gases_given_off_less_taken_up_per_nm2": {"MoCl4(g)": -4.2, "MoCl3(g)": 1.1, "SiCl2(g)": 0.72, "SiCl4(g)": 0.0061}, "left_on_each_nm2": {"MoCl3*": 3.0, "SiCl2*": 1.3, "Cl*": 0.086}, "doubt": "For its gases to leave at 400 °C, the model's crowding has to weaken their binding: MoCl3's by at least 2.2 eV. On a real face they may stay, or react in another way.", "one_of_its_routes": "3/8 Mo5Si3(s) + MoCl4(g) → 5/8 Mo3Si(s) + MoCl3* + 1/2 SiCl2*", "steps": [{"step": "MoCl4(g) → MoCl4*", "values": "as above"}, {"step": "MoCl4* → MoCl3* + Cl*, with no saddle by assumption", "values": "as above"}, {"step": "3/4 Mo5Si3(s) → 5/4 Mo3Si(s) + Si*", "times": "1/2", "reaction_energy_eV": {"rev-vdW-DF2": 0.93, "r²SCAN+rVV10": 1.01, "optB88-vdW": 0.9, "RPBE": 0.94}}, {"step": "Cl* + Si* → SiCl*", "times": "1/2", "rev-vdW-DF2": [0.14, 1.08, 1.7, 3.7, 5.1], "r²SCAN+rVV10": [0.13, 1.22, 0.1, 2.4, 4.0], "optB88-vdW": [0.09, 1.03, 2.2, 4.1, 5.4], "RPBE": [-0.01, 0.91, 3.4, 5.1, 6.3], "bonds_at_the_saddle": "Si–Cl 2.17 Å", "log10_prefactor": 13.1}, {"step": "SiCl* + Cl* → SiCl2*", "times": "1/2", "rev-vdW-DF2": [0.33, 1.11, 1.0, 3.1, 4.5], "r²SCAN+rVV10": [0.36, 1.24, -0.3, 1.9, 3.6], "optB88-vdW": [0.3, 1.1, 1.1, 3.2, 4.6], "RPBE": [0.22, 1.1, 1.1, 3.1, 4.6], "bonds_at_the_saddle": "Si–Cl 3.04 Å", "log10_prefactor": 12.8}]}, "by_thermodynamics": {"about": "Each reactant's most favourable overall reaction by itself or with the film, whatever its rate, among the calculated solids and this network's gases, by rev-vdW-DF2's free energy at 300 °C.", "MoCl4": {"reaction": "Mo5Si3(s) + MoCl4(g) → 2 Mo3Si(s) + SiCl4(g)", "electronic energy, and free energy at 200, 300 and 400 °C with each gas at 1 bar, in eV": {"rev-vdW-DF2": [-1.92, -1.68, -1.63, -1.58], "r²SCAN+rVV10": [-1.75, -1.51, -1.46, -1.41], "optB88-vdW": [-1.85, -1.61, -1.56, -1.51], "RPBE": [-1.47, -1.22, -1.18, -1.13]}, "agreement": "The functionals agree on the sign at 300 °C, where they differ by up to 0.45 eV, or 31% of its mean size."}, "SiCl4": "none", "H2": "none"}, "decomposition_in_the_gas": {"method": "Single points in Gaussian bases in our DFT code, on PBE0-D3(BJ) structures, for the single steps that a search with the learned potential OrbMol-v2 found likeliest. Saddles have transition-state theory's rates, and bonds that break without one a ceiling, from rejoining at every collision. The rates are for 10 Pa of the vapour in 100 Pa of N2, and are forward ones alone, so less is lost where the products rejoin. Surfaces, chains and routes of several steps aren't counted, and can be far faster. Against 5 measured rates of silanes' and aluminium alkyls' eliminations at high pressure, the rates were off by a mean factor of 18.1 in ωB97M-V, 19.8 in PBE0-D3(BJ) and 86.0 in r²SCAN-D4. As free-energy barriers, in ωB97M-V, 8 differences between them of over 0.2 eV (0.68 on average) were 29% off, and 100% had the right sign. So ωB97M-V missed our pass mark (tenfold, with differences under 50% off and 85% right in sign). No transition metal's rate was checked, nor the slowing at low pressure. These rates aren't in the simulation.", "MoCl4": {"fastest_at_400_°C": "MoCl4 → MoCl3 + Cl", "log10 of a ceiling on the calculated channels' forward rate per second at 200, 300 and 400 °C": {"ωB97M-V": [-19.1, -13.3, -9.4], "PBE0-D3(BJ)": [-20.2, -14.2, -10.2], "r²SCAN-D4": [-22.6, -16.1, -11.7], "ωB97M(2)": [-20.0, -14.1, -10.0], "CCSD(T)": [-18.8, -13.1, -9.2]}}, "SiCl4": {"fastest_at_400_°C": "SiCl4 → SiCl3 + Cl", "log10 of a ceiling on the calculated channels' forward rate per second at 200, 300 and 400 °C": {"ωB97M-V": [-33.7, -25.2, -19.3], "PBE0-D3(BJ)": [-31.8, -23.6, -18.0], "r²SCAN-D4": [-31.6, -23.5, -17.9], "ωB97M(2)": [-33.3, -24.9, -19.1], "CCSD(T)": [-32.7, -24.4, -18.6]}}, "H2": {"fastest_at_400_°C": "H2 → 2 H", "log10 of a ceiling on the calculated channels' forward rate per second at 200, 300 and 400 °C": {"ωB97M-V": [-39.8, -31.6, -25.8], "PBE0-D3(BJ)": [-38.0, -30.1, -24.5], "r²SCAN-D4": [-39.4, -31.3, -25.6], "ωB97M(2)": [-39.8, -31.6, -25.8], "CCSD(T)": [-40.2, -31.9, -26.1]}}}}, "simulated_growth": {"about": "Simulated every 25 °C. Growth is the metal's atoms a nm² in the last cycle, and counts from 0.15. It's unlimited, as in chemical vapour deposition, if it's over 30 or if a dose of the precursor by itself still deposits over a quarter as much after 200 to 1,900 s of it, on the shared steps, which lack any traps or routes that this cycle's add. That deposit may then still be changing, by tenfold or more. What one reactant deposits otherwise is named at about that share, and etching is a net loss of the metal. Such rates assume an endless supply of gas. Self-limited growth needn't be saturated, since the cycle may clear the residues that stop a reactant by itself. A window is where growth is self-limited, the metal's share of the deposit is within 9 at.% of the film's, the precursor doesn't go on depositing with its residues, and no foreign solid is named. One is named only if it's favoured at the end of every dose (in unlimited growth, of the precursor's), among the elements and the incomplete set of compounds, nearly all binary, that were calculated. The face also has to hold over one atom a nm² of each of its foreign elements, even if only in whole ligands, so a solid may be favoured within a window too. Of several, the one that gains most for each of its atoms is named, though another may be more stable. All four functionals put every checked deposition from a halide, a carbonyl or RuO4 too far uphill, by about half of its enthalpy's mean size, so a lack of growth, or etching, may be false even where they agree.", "doubt": "MoCl3 leaves as fast as its vapour pressure in the model allows at 350 °C in r²SCAN+rVV10; 375 °C in optB88-vdW. That rate is an upper bound, and the pressure can be several powers of ten off, so any etching, onset or end of growth there is unsure.", "rev-vdW-DF2": {"outcomes": {"50 to 125 °C": "no growth of Mo5Si3, with solid MoCl2 favoured", "150 to 350 °C": "no growth of Mo5Si3", "375 to 550 °C": "self-limited growth, off the film's composition", "575 °C": "no growth of Mo5Si3", "600 to 625 °C": "etching", "650 °C": "etching; a dose converts or removes nearly all of the main solid within reach, so the amounts may depend on that assumed depth"}, "°C": [100, 150, 200, 250, 300, 350, 400], "Mo in a cycle": [0, 0, 0, 0, 0.0051, 0.04, 1.0], "Si in a cycle": [0, 0, 0, 0, -0.0068, 0.012, 0], "Mo from the precursor alone": [0, 0, 0, 0, 0.0057, 0, 0], "still_changing_in_the_last_cycle": "375 °C", "at_350_°C_where_the_cycles_give_no_growth": {"left_on_each_nm2": {"MoCl3*": 2.8, "Cl*": 0.15, "MoCl2*": 0.084}, "most_limiting_step": "Cl* + H* → HCl*, in the dose and purge of H2. Its barrier on the bare face is 1.99 eV. Made ten times faster both ways, it raises the growth a few cycles later from 0.041 to 0.47, the most of 8 tried that pile up no residue. Over the last 20 of 200 more cycles the mean growth is 0.53 with that haste, and 0.041 without."}}, "r²SCAN+rVV10": {"outcomes": {"50 to 175 °C": "no growth of Mo5Si3, with solid MoCl2 favoured", "200 to 375 °C": "no growth of Mo5Si3", "400 to 575 °C": "self-limited growth, off the film's composition", "600 °C": "etching", "625 to 650 °C": "etching; a dose converts or removes nearly all of the main solid within reach, so the amounts may depend on that assumed depth"}, "°C": [100, 150, 200, 250, 300, 350, 400], "Mo in a cycle": [0, 0, 0, 0, 0, 0, 0.15], "Si in a cycle": [0, 0, 0, 0, 0, 0, 0.012], "Mo from the precursor alone": [0, 0, 0, 0, 0, 0, 0], "still_changing_in_the_last_cycle": "350 °C", "at_375_°C_where_the_cycles_give_no_growth": {"left_on_each_nm2": {"MoCl3*": 2.8, "Cl*": 0.17, "MoCl2*": 0.13}, "most_limiting_step": "Cl* + H* → HCl*, in the dose and purge of H2. Its barrier on the bare face is 2.12 eV. Made ten times faster both ways, it raises the growth a few cycles later from 0.024 to 0.18, the most of 8 tried that pile up no residue. Over the last 20 of 200 more cycles the mean growth is 0.18 with that haste, and 0.024 without."}}, "optB88-vdW": {"outcomes": {"50 to 125 °C": "no growth of Mo5Si3, with solid MoCl2 favoured", "150 to 375 °C": "no growth of Mo5Si3", "400 to 500 °C": "self-limited growth, off the film's composition", "525 °C": "no growth of Mo5Si3", "550 to 575 °C": "etching", "600 to 650 °C": "etching; a dose converts or removes nearly all of the main solid within reach, so the amounts may depend on that assumed depth"}, "°C": [100, 150, 200, 250, 300, 350, 400], "Mo in a cycle": [0, 0, 0, 0, 0, 0.017, 0.7], "Si in a cycle": [0, 0, 0, 0, -0.0052, 0, 0], "Mo from the precursor alone": [0, 0, 0, 0, 0, 0, 0], "at_375_°C_where_the_cycles_give_no_growth": {"left_on_each_nm2": {"MoCl3*": 2.5, "Cl*": 0.6, "MoCl2*": 0.068}, "most_limiting_step": "Cl* + H* → HCl*, in the dose and purge of H2. Its barrier on the bare face is 2.00 eV. Made ten times faster both ways, it raises the growth a few cycles later from 0.14 to 1.1, the most of 10 tried that pile up no residue. Over the last 20 of 200 more cycles the mean growth is 1.1 with that haste, and 0.14 without."}}, "RPBE": {"outcomes": {"50 to 275 °C": "no growth of Mo5Si3", "300 °C": "self-limited growth, off the film's composition", "325 to 375 °C": "no growth of Mo5Si3", "400 to 500 °C": "etching", "525 to 650 °C": "etching; a dose converts or removes nearly all of the main solid within reach, so the amounts may depend on that assumed depth"}, "°C": [100, 150, 200, 250, 300, 350, 400], "Mo in a cycle": [0, 0, 0, 0, 0.28, -0.009, -0.28], "Si in a cycle": [0, 0, 0, 0, 0, -0.021, -0.17], "Mo from the precursor alone": [0, 0, 0, 0, 0, 0, -0.093], "where_the_film_loses_almost_only_Si,_which_can't_last": "225 °C", "at_275_°C_where_the_cycles_give_no_growth": {"left_on_each_nm2": {"MoCl3*": 1.8, "Cl*": 1.0, "MoCl*": 0.46}, "most_limiting_step": "MoCl2* + H* → MoCl* + HCl*, in the dose and purge of H2. Its barrier on the bare face is 1.56 eV. Made ten times faster both ways, it raises the growth a few cycles later from 0.034 to 0.13, the most of 6 tried that pile up no residue. Over the last 20 of 200 more cycles the mean growth is 0.13 with that haste, and 0.034 without."}}, "rev-vdW-DF2, if every adsorbate crowds every other": {"50 to 200 °C": "no growth of Mo5Si3, with solid MoCl2 favoured", "225 to 425 °C": "no growth of Mo5Si3", "450 to 625 °C": "self-limited growth, off the film's composition", "650 °C": "etching"}, "rev-vdW-DF2, if a metal atom can join or leave the film with one halogen, as at a kink": {"50 to 125 °C": "no growth of Mo5Si3, with solid MoCl2 favoured", "150 to 300 °C": "no growth of Mo5Si3", "325 to 550 °C": "self-limited growth, off the film's composition", "575 to 625 °C": "etching", "650 °C": "etching; a dose converts or removes nearly all of the main solid within reach, so the amounts may depend on that assumed depth"}}, "one_simulated_cycle": {"about": "Cycle 25 of rev-vdW-DF2's simulation at 400 °C, on each nm². Only the largest amounts are given.", "doses": [{"dose": "MoCl4", "gases_given_off_less_taken_up": {"MoCl4(g)": -1.1, "SiCl4(g)": 0.02}, "left_after_its_purge": {"Cl*": 4.0, "MoCl3*": 1.1}, "change_in_solids": {"Mo(s)": 0.057}}, {"dose": "SiCl4", "gases_given_off_less_taken_up": {"MoCl4(g)": 0.038, "SiCl4(g)": -0.031, "SiCl2(g)": 0.0051}, "left_after_its_purge": {"Cl*": 4.0, "MoCl3*": 1.1}, "change_in_solids": {}}, {"dose": "H2", "gases_given_off_less_taken_up": {"HCl(g)": 4.2, "H2(g)": -2.1}, "left_after_its_purge": {"Cl*": 3.0}, "change_in_solids": {"Mo(s)": 0.98}}]}, "simulated_window_up_to_400_°C": {"rev-vdW-DF2": "none", "r²SCAN+rVV10": "none", "optB88-vdW": "none", "RPBE": "none", "agreement": "No functional has one.", "rev-vdW-DF2, if every adsorbate crowds every other": "none", "rev-vdW-DF2, if a metal atom can join or leave the film with one halogen, as at a kink": "none", "self-limited growth, without the window's other conditions": {"rev-vdW-DF2": "375 to 400 °C", "r²SCAN+rVV10": "400 °C", "optB88-vdW": "400 °C", "RPBE": "300 °C"}}}